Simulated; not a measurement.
{"property": "capture of carriers at a defect's level", "host": "monoclinic HfO₂", "formula": "HfO2", "space_group": "P2_1/c", "defect": "S on a site of O next to an interstitial N", "symbol": "S_O–N_i", "level": "(+2/+1)", "lies_on": "site 2 of O's 2 kinds (3 Hf at a mean 2.08 Å in the crystal)", "method": "Every value is calculated by DFT, and not measured, in our plane-wave PAW DFT code. Each is under its method's name: the screened hybrid HSE06; DD-r²SCAN, which is r²SCAN with a share of 1/ε∞ = 0.22 of unscreened exact exchange; the middle-range hybrid HISS; or plain r²SCAN, whose gap is too narrow. The cell has 144 sites, on r²SCAN's lattice, with one mean-value k-point and smooth cutoffs centred on 510 eV (HSE06 and HISS) and 540 eV (DD-r²SCAN and r²SCAN). Each charge's start came from a search of many sites, shapes and spins in r²SCAN and HSE06, on an earlier build. HSE06 relaxed those starts. To find two states that a downhill path joins, one charge's structure is then given the other charge and relaxed. Each method relaxed both states at those spins, and followed each along the line through the minima, with closed shells kept unpolarised. Lower electronic states were searched for at both minima's structures, and not at the other points. The points take a looser SCF tolerance than the default, which moved a test's energy by under 0.2 meV. Where the carrier leaves its orbital on the defect, the difference of the two curves is extended as a straight line. Levels have Kumagai and Oba's correction (Phys. Rev. B 89, 195205), and count from that method's own band edges. The ions beyond the cell are added, as a second vibration that a point charge displaces, to the relaxation energies, Huang–Rhys factors, light, barriers and cross-sections. Cross-sections follow Alkauskas, Yan and Van de Walle (Phys. Rev. B 90, 075202), on each method's anharmonic curves. All take HSE06's electron–phonon coupling with the bands within 26 meV of the edge, uncorrected for the cell's charge, and a point charge's Sommerfeld factor at HSE06's harmonic mean mass. That analysis is by our own code. There is no spin–orbit coupling, dispersion term, vibrational entropy or narrowing of the gap by vibrations.", "lab_check": {"result": "This kind missed most of the marks that were set before it was compared with measurements. Only its levels passed. The figures are HSE06's, mostly for Si, Ge and GaN, and no gate oxide or silicon nitride was checked.", "levels": "Passed in HSE06 and DD-r²SCAN, and missed in the other two. 55 of 57 were found, and missed by 0.13 eV on average (10% of the gap), and by up to 0.67. DD-r²SCAN's missed by 0.13, HISS's by 0.18 and r²SCAN's by 0.28. Differences within a host missed by 0.14 eV, which is 90% of their mean size, though those over 0.2 eV had the right sign in 93% of pairs. The only three in oxides (Ga₂O₃ and ZnO) were all about 0.4 eV too shallow (34 to 71% of their depth). HSE06's gaps of GaN and AlN are 8% too narrow, and the other hybrids' 5 to 16% too wide. Oxides' gaps may be further off.", "relaxation_energies": "Missed. 20 were too large by 0.17 eV on average (53% of the measured mean), as an offset and not a factor, and the other hybrids' were larger still. In GaN about 0.07 eV of that comes from how the measured ones are defined. Changes within a host were good to 28%, and those over 0.1 eV had the right sign in 96% of pairs. Ten phonon energies were 37% too low, largely as they leave out the ions beyond the cell.", "light": "Missed. All 16 energies were too low, by 0.45 eV on average (17%; DD-r²SCAN's missed by 12% and HISS's by 11%) and by up to 1.3 in ZnO, though changes over 0.2 eV within a host all had the right sign. Ten widths in GaN were within 11% on average, but their order was unreliable.", "cross_sections": "Missed badly. 30 of 44 got a value. The 16 that release under three times their relaxation energy were off by a median factor of 10, and by up to 10⁵. The other 14 were off by a median factor of about 6,000, and by up to 10¹⁰ or more, nearly all too low, as were all 7 at attractive centres.", "barriers": "Missed. The cross-sections' own had a value for only 11, which missed by 0.02 eV on average, or as much as their size. Of the 16 classical barriers on the curves, 8 were under 0.1 eV, and the rest were 0.12 to 2.3 eV. So a high barrier or a small cross-section here doesn't show that the real capture is slow."}, "known_error": "A random sample, of 69 levels of 25 defects, was repeated in HSE06 in a cell about twice as large, at one k-point. In gaps over 2 eV the levels moved by 0.3% of the gap on average, the relaxation energies by 1.5% of their mean and the barriers by 5% of theirs. In narrower gaps those were 1.3%, 7% and 27%, the last mostly in a few cases. Cross-sections typically moved under twofold, but at worst by over 10⁵ (in Ge). By the later, fuller set of those repeats, about one in nine distances between the minima, and one in seven Huang–Rhys factors, moved by 10% or more. Searching 26 crossings in all coordinates changed their barriers by about 20% of their mean, and lowered 5 by over 0.1 eV. In a small cell, VASP's HSE06 repeated 172 sums of the two relaxation energies to 0.3% of their mean in the wider gaps, and to 0.5% in the narrower. In one more it ended in another electronic state, and was 55% higher. A barrier that rests on an extended curve is rough. Searching 61 defects again, with three times the random moves, found a lower state at 7 of their 183 stable charges (4%).", "definitions": "Q is the mass-weighted distance along the straight line from the higher charge's minimum (x = 0) to the lower's (x = 1). A charge's relaxation energy is its energy at the other's structure above its own minimum. Its phonon energy is from the cell's curvature along Q about that minimum, and its Huang–Rhys factor counts the phonons in its relaxation. A barrier on the curves is the least classical energy at which the two states meet, with the carrier at its band's edge. Tunnelling or a crossing off the line can make a real activation energy far lower, and a repulsive centre's field adds to it. Marcus's is (released − λ)²/4λ, for the mean relaxation energy λ, where the two are within twofold. A capture is inverted if it releases more than the final charge's relaxation energy. Light's energies are vertical ones, between the level and that band's edge. They're given where they lie in the gap and both charges keep the carrier on the defect, and don't show that it glows. A width is at half height, for a Gaussian. It takes one vibration along the line for all those in the cell, and so is narrower than they would give wherever soft and stiff ones both take part. A cross-section is for direct capture by many phonons alone, into one final structure, and is the coefficient over √(3kT/m), with the density-of-states mass. It leaves out capture through excited or hydrogen-like states, other vibrations, Auger capture and light, so a real one can be far larger. The carrier is taken to be in its band, though many oxides trap holes by themselves. A host's atom between the sites, with an empty site beside it, has sometimes just swung aside by about 1 Å, with its bonds whole. A small v is a vacancy.", "notes_with_values_in_HSE06_unless_they_name_another_method": ["In this host HSE06 traps a hole with no defect, about 0.11 eV from its band's edge. So a defect binds one only by as much as its level is deeper than that.", "Some of these results are doubtful; see the notes after them."], "band_gap_eV": {"HSE06": 5.72, "DD-r²SCAN": 6.58, "HISS": 6.58, "r²SCAN": 4.59}, "level_above_valence_band_eV": {"HSE06": 1.68, "DD-r²SCAN": 2.15, "HISS": 2.25, "r²SCAN": 0.93}, "distance_between_the_minima_u½Å": {"HSE06": 3.37, "DD-r²SCAN": 3.43, "HISS": 3.53, "r²SCAN": 3.15}, "longest_move_of_an_atom_Å": {"HSE06": 0.38, "DD-r²SCAN": 0.4, "HISS": 0.41, "r²SCAN": 0.36}, "part_of_each_relaxation_energy_from_ions_beyond_the_cell_eV": 0.28, "states": [{"charge": 2, "net_spin_μB": 1, "structure_in_HSE06": "One N lies between the sites, with 1 O at 1.35 Å, 1 S at 1.70 Å and 3 Hf at 2.55 to 2.89 Å. One S lies on a 3-fold site of O, with 1 N at 1.70 Å, 3 Hf at 2.41 to 2.54 Å and 8 O at 2.52 to 3.03 Å. Those two atoms are 1.70 Å apart. Only an atom's twelve nearest neighbours are counted, and others may be as near as the last.", "relaxation_energy_eV": {"HSE06": 1.3, "DD-r²SCAN": 1.39, "HISS": 1.48, "r²SCAN": 1.12}, "phonon_energy_meV": {"HSE06": 25, "DD-r²SCAN": 25, "HISS": 26, "r²SCAN": 25}, "Huang_Rhys_factor": {"HSE06": 45.0, "DD-r²SCAN": 47.0, "HISS": 50.0, "r²SCAN": 37.0}}, {"charge": 1, "net_spin_μB": 0, "structure_in_HSE06": "One N lies between the sites, with 1 O at 1.48 Å, 1 S at 1.74 Å and 2 Hf at 2.16 to 2.66 Å. One S lies 0.36 Å from a 3-fold site of O, with 1 N at 1.74 Å, 3 Hf at 2.37 to 2.55 Å and 7 O at 2.65 to 2.98 Å. Those two atoms are 1.74 Å apart.", "relaxation_energy_eV": {"HSE06": 1.54, "DD-r²SCAN": 1.59, "HISS": 1.62, "r²SCAN": 1.45}, "phonon_energy_meV": {"HSE06": 41, "DD-r²SCAN": 41, "HISS": 42, "r²SCAN": 40}, "Huang_Rhys_factor": {"HSE06": 34.0, "DD-r²SCAN": 35.0, "HISS": 35.0, "r²SCAN": 33.0}}], "electron_capture": {"reaction": "S_O–N_i(+2) + e⁻ → S_O–N_i(+1)", "centre": "attractive", "energy_released_eV": {"HSE06": 4.04, "DD-r²SCAN": 4.43, "HISS": 4.33, "r²SCAN": 3.66}, "barrier_on_the_curves_eV": {"HSE06": "not found, as the level stops moving", "DD-r²SCAN": "not found, as the level stops moving", "HISS": "not found, as the level stops moving", "r²SCAN": "not found, as the level stops moving"}, "Marcus's_barrier_eV": {"HSE06": 1.2, "DD-r²SCAN": 1.45, "HISS": 1.25, "r²SCAN": 1.1}, "emitted_light_eV": {"HSE06": 2.49, "DD-r²SCAN": 2.84, "HISS": 2.71, "r²SCAN": 2.2}, "its_width_at_0_K_eV": {"HSE06": 0.49, "DD-r²SCAN": 0.49, "HISS": 0.47, "r²SCAN": 0.51}, "absorbed_light_that_frees_the_carrier_eV": {"HSE06": 5.34, "DD-r²SCAN": 5.82, "HISS": 5.8}, "no_cross_section": "The curves give none."}, "hole_capture": {"reaction": "S_O–N_i(+1) + h⁺ → S_O–N_i(+2)", "centre": "repulsive", "energy_released_eV": {"HSE06": 1.68, "DD-r²SCAN": 2.15, "HISS": 2.25, "r²SCAN": 0.93}, "barrier_rests_on_an_extended_curve_in": "HSE06, DD-r²SCAN and HISS", "barrier_on_the_curves_eV": {"HSE06": 0.04, "r²SCAN": 0.01}, "Marcus's_barrier_eV": {"HSE06": 0.01, "DD-r²SCAN": 0.07, "HISS": 0.08, "r²SCAN": 0.02}, "emitted_light_eV": {"HSE06": 0.38, "DD-r²SCAN": 0.76, "HISS": 0.77}, "its_width_at_0_K_eV": {"DD-r²SCAN": 0.53, "HISS": 0.55}, "absorbed_light_that_frees_the_carrier_eV": {"HSE06": 3.23, "DD-r²SCAN": 3.74, "HISS": 3.87, "r²SCAN": 2.38}, "doubts_on_the_cross_section": "The coupling along the line is very weak, as it is where symmetry forbids it, so other vibrations, or a band just past the edge, may carry the capture. With the coupling at S_O–N_i(+1) instead, HSE06 gives 1.2e-22 cm².", "direct_multiphonon_cross_section_at_300_K_cm²": {"HSE06": 9.2e-21, "DD-r²SCAN": 6.5e-22, "HISS": 7.2e-22, "r²SCAN": 1.7e-20}, "its_range_among_the_hybrids_in_decades": 1.2, "in_HSE06": {"coupling_eV_per_u½Å": 0.0006, "coupling_taken_at": "S_O–N_i(+2)", "Sommerfeld_factor_at_300_K": 0.0014, "coefficient_at_300_K_cm³_per_s": 6.1e-14, "cross_section_cm²": {"150 K": 1.1e-21, "450 K": 2.6e-20}, "its_activation_energy_near_300_K_eV": 0.07}}, "agreement_between_methods": {"the_level_lies": {"in the gap's lower half": "HSE06, DD-r²SCAN, HISS and r²SCAN"}, "the_electron's_capture_is": {"inverted": "HSE06, DD-r²SCAN, HISS and r²SCAN"}, "the_hole's_capture_is": {"inverted": "HSE06, DD-r²SCAN and HISS", "not inverted": "r²SCAN"}, "range_of_λ_among_the_hybrids_as_percent_of_its_mean": 8}, "atoms_in_HSE06": {"orbital_that_takes_the_carrier": "By Löwdin's projections at x = 0.5 and one k-point, which can make like atoms differ, it has 49% on N1 (mostly p), 14% on S1 (mostly p), 12% on O1 (mostly p) and 7% on Hf2 (mostly d), and 1% on the half of the atoms that is furthest from the defect.", "bonds_and_near_distances_that_change_most_Å_from_+2_to_+1": ["Hf2–N1 2.593 → 2.156", "Hf7–S1 3.606 → 3.441", "Hf6–O1 2.407 → 2.241", "Hf2–O9 3.006 → 3.168", "Hf5–N1 2.892 → 3.034", "O1–N1 1.353 → 1.480"], "columns": "atom | place at x = 0, in Å from the defect's middle | move to x = 1, in Å | moments at x = 0 and 1, in μB | Bader charges likewise", "nearest_atoms": ["S1 | 0.35 0.75 -0.19 | 0.04 0.13 -0.11 | 0.12 0.00 | -0.12 -0.32", "N1 | -0.35 -0.75 0.19 | 0.37 0.03 0.08 | 0.54 0.00 | -0.41 -0.66", "O1 | -0.04 -1.68 -0.74 | -0.08 0.02 -0.12 | 0.16 0.00 | -0.86 -0.98", "Hf1 | -1.66 2.07 -0.23 | -0.01 -0.02 -0.01 | 0.03 0.00 | 2.66 2.66", "Hf2 | 2.05 -0.87 -0.79 | -0.12 -0.04 0.07 | 0.01 0.00 | 2.66 2.62", "Hf3 | 1.17 1.53 2.08 | 0.00 -0.01 -0.04 | 0.02 0.00 | 2.72 2.72", "O2 | -2.46 0.43 0.98 | 0.00 -0.01 -0.01 | 0.01 0.00 | -1.39 -1.40", "O3 | -0.61 -2.76 1.72 | 0.01 0.01 -0.02 | 0.01 0.00 | -1.34 -1.34", "Hf4 | -1.69 -1.12 2.32 | 0.04 0.02 -0.02 | 0.00 0.00 | 2.79 2.78", "O4 | -0.01 0.00 2.67 | -0.01 0.05 0.04 | 0.01 0.00 | -1.34 -1.34", "O5 | 2.74 0.30 0.94 | -0.01 -0.01 0.04 | 0.01 0.00 | -1.40 -1.40", "O6 | 0.99 -0.24 -2.64 | 0.00 -0.02 -0.07 | 0.00 0.00 | -1.36 -1.36", "O7 | -2.00 0.46 -1.67 | -0.03 -0.01 0.00 | 0.00 0.00 | -1.40 -1.40", "O8 | -0.63 2.56 1.65 | 0.00 0.00 0.00 | 0.00 0.00 | -1.36 -1.36", "Hf5 | -1.38 -3.43 -0.16 | 0.03 0.05 -0.03 | 0.01 0.00 | 2.77 2.78", "Hf6 | -0.86 -1.10 -2.93 | 0.01 -0.01 0.02 | 0.01 0.00 | 2.77 2.77", "Hf7 | 2.02 1.43 -3.31 | 0.00 -0.02 0.02 | 0.00 0.00 | 2.78 2.77", "O9 | 4.92 -1.75 -0.93 | 0.04 -0.04 -0.01 | 0.00 0.00 | -1.37 -1.37"]}, "curves_in_HSE06": {"columns": "x | Q in u½Å | the cell's energy in eV above its own minimum, of S_O–N_i(+2) | of S_O–N_i(+1). Brackets mark a point that the curve leaves out, as one charge's electrons are changing their state there or before it, and a dash one that wasn't obtained.", "points": ["-1.48 | -4.98 | 2.613 | (4.166)", "-1.15 | -3.88 | 1.438 | (3.130)", "-0.83 | -2.78 | 0.661 | 2.450", "-0.41 | -1.37 | 0.140 | 1.853", "0.00 | 0.00 | 0.000 | 1.259", "0.25 | 0.84 | 0.051 | 0.841", "0.50 | 1.68 | 0.219 | 0.436", "0.75 | 2.53 | 0.532 | 0.125", "1.00 | 3.37 | 1.015 | 0.000", "1.27 | 4.29 | (1.726) | 0.189", "1.48 | 4.98 | – | 0.626", "1.69 | 5.71 | – | 1.425", "1.91 | 6.43 | – | 2.623"]}, "host_crystal": {"primitive_cell_Å": ["5.1136 0.0000 -0.0068", "0.0000 5.1816 0.0000", "-0.8647 0.0000 5.2237"], "supercell_matrix": [[-1, 2, -1], [1, 2, 1], [2, -1, -1]], "nearest_image_Å": 12.4, "means_over_directions_in_r²SCAN": {"optical_permittivity": 4.55, "static_permittivity": 17.6, "mean_longitudinal_optical_phonon_meV": 83}, "masses_of_one_band_and_valley_in_HSE06": {"electron": {"density_of_states": 1.6, "harmonic_mean": 1.3}, "hole": {"density_of_states": 3.1, "harmonic_mean": 2.7}}}, "notes_on_the_results": {"notes_with_values_in_HSE06_unless_they_name_another_method": ["This S_O–N_i(+2) lies 2.02 eV above the lowest that was found at that charge, which is no longer the defect as it's named. The level between the two charges' lowest states is at 3.70 eV from the valence band's edge.", "S_O–N_i(+2) is never the lowest charge among the forms that keep its name (a negative U), by at least 0.24 eV: +3 and +1 are equal at 1.92 eV from the valence band's edge.", "The search for starts, in HSE06 or r²SCAN, met a state well under its own lowest S_O–N_i(+2), at this charge or another, in which the host had rearranged further or another defect had formed. That state wasn't taken as a start.", "The search for starts, in HSE06 or r²SCAN, met a state well under its own lowest S_O–N_i(+1), at this charge or another, in which the host had rearranged further or another defect had formed. That state wasn't taken as a start.", "In HSE06, DD-r²SCAN, HISS and r²SCAN the level stops moving along the line before it reaches the conduction band. An excited state, which an extended curve may follow, or other motions could still take it there, so this doesn't show that electrons are captured slowly."]}, "run_times": ["HSE06 relaxation and search for lower electronic states in our DFT code, 3 runs (145 atoms): 31 to 40 s each on one H100.", "HSE06 in our DFT code: both charges' relaxations, the points of both curves, and the searches for lower electronic states (145 atoms): 222 s on one H100.", "HSE06 relaxation of the perfect supercell, and band edges in the primitive cell, in our DFT code (144 atoms): 19 s on one H200.", "HSE06 electron–phonon couplings with the band edges in our DFT code (145 atoms): 158 s on one H100.", "DD-r²SCAN in our DFT code: both charges' relaxations, the points of both curves, and the searches for lower electronic states (145 atoms): 311 s on one H100.", "DD-r²SCAN relaxation of the perfect supercell, and band edges in the primitive cell, in our DFT code (144 atoms): 17 s on one H200.", "HISS in our DFT code: both charges' relaxations, the points of both curves, and the searches for lower electronic states (145 atoms): 369 s on one H100.", "HISS relaxation of the perfect supercell, and band edges in the primitive cell, in our DFT code (144 atoms): 49 s on one H200.", "r²SCAN in our DFT code: both charges' relaxations, the points of both curves, and the searches for lower electronic states (145 atoms): 1,017 s on 32 vCPUs (Intel Xeon 6975P-C).", "r²SCAN relaxation of the perfect supercell, and band edges in the primitive cell, in our DFT code (144 atoms): 20 s on 32 vCPUs (AMD EPYC)."]}